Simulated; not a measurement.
{"formula": "Ba2Sr8Mg", "space_group": "P4/mmm", "property": "electric field gradients and quadrupole couplings", "method": {"name": "r²SCAN", "program": "dft", "known_error": "In our tests on 74 crystals, none a known magnet or with a U, 83 quadrupole couplings lay typically 10% from the measured ones, but small ones can be far off, and in four salts with nearly degenerate d orbitals Fe's Mössbauer splittings were mostly 1.6 to 3 times too large."}, "notes": ["The gradients are for atoms at rest. Vzz is the tensor's principal value of largest size. A coupling is the size of eQVzz/h, for the isotope's tabulated quadrupole moment Q (Stone, IAEA, INDC(NDS)-0833, 2021). A site's number counts its element's sites in the structure's order."], "caution": "Some of these results are doubtful; see the notes after them.", "values": {"sites": {"Ba": {"Vzz_1e21_V_per_m2": null}, "Sr1": {"Vzz_1e21_V_per_m2": -1.84, "asymmetry": 0.17, "isotope": "87Sr", "quadrupole_coupling_size_MHz": 13.6, "highest_NQR_line_MHz": 2.26}, "Sr2": {"Vzz_1e21_V_per_m2": -4.34, "asymmetry": 0.0, "isotope": "87Sr", "quadrupole_coupling_size_MHz": 32.0, "highest_NQR_line_MHz": 5.33}, "Sr3": {"Vzz_1e21_V_per_m2": null}, "Mg": {"Vzz_1e21_V_per_m2": -0.18, "asymmetry": 0.0, "Vzz_axis": "along c", "isotope": "25Mg", "quadrupole_coupling_size_MHz": 0.85, "highest_NQR_line_MHz": 0.255}}}, "structure": {"cell": {"a": 5.895, "c": 17.769}, "sites": [["Ba", "2g", 0, 0, 0.3077], ["Sr", "2e", 0, 0.5, 0.5], ["Sr", "2h", 0.5, 0.5, 0.3094], ["Sr", "4i", 0, 0.5, 0.1176], ["Mg", "1a", 0, 0, 0]], "relaxed_in": "r²SCAN", "starting_structure": "a calculated one from the Alexandria database"}, "ground_state": {"method": "r²SCAN", "program": "dft", "energy_above_hull_meV_per_atom": 54, "magnetic_order": "antiferromagnetic", "kind_of_order_is_decided_in_this_method": false}, "notes_on_the_results": {"notes": ["The run for the nuclei lost most of the crystal's weak moments, so its values aren't those of the magnetic state.", "In 10²¹ V/m², Vzz comes out as −1.19 (asymmetry 0.00) at Ba and +2.85 (asymmetry 0.07) at Sr3. That isn't given as a value, since it changes much with the k-points.", "At Mg, a coarser mesh of k-points changes the gradient by 16%.", "At Sr1 and Sr2, a coarser mesh of k-points may change the gradient by up to a quarter, or by 0.04 × 10²¹ V/m² where it is small.", "The remaining notes are on the crystal's structure and ground state.", "The magnetic order is undecided, since the orders that were compared may have ended in different structures or states. DFT often gives a metal weak moments that the real one lacks, so this one's may not be real."]}, "run_times": {"this_property": ["r²SCAN single point with electric field gradients, 2 runs (22 atoms, spin-polarised): 8.8 min (72 k-points) and 12 min (162 k-points) on 16 vCPUs (Intel Xeon)."]}}